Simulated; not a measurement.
{"formula": "CsBa2PuO5", "space_group": "Immm", "property": "relaxed structure and formation energy", "method": {"name": "r²SCAN+U (U = 1 eV on Pu)", "program": "dft", "known_error": "On 18 oxides and halides of Np and Pu in our tests, each left out of the fit of its elements' energies, it missed measured formation enthalpies by 0.04 eV per atom on average, but, partly against estimated enthalpies, it put some halides 0.05 to 0.27 too low."}, "notes": ["A learned potential took the relaxation's first steps, and DFT finished it. No distortion of lower symmetry was looked for, except any that an order of spins or orbitals brings, so the crystal may be unstable against one.", "The values with spin–orbit coupling rest on a further run, with no atom moved and the spins started along c. All the others leave it out.", "The hull is built from a list of measured and predicted phases of these elements, in the same method. Most of those were relaxed by a learned potential and then loosely by DFT, which in a few left the potential's cell as it was.", "The energies of the metals with a U, and of O₂, F₂ and Cl₂, each have a shift that is fitted to measured formation enthalpies.", "The density takes Pu's mass number as 244.", "A label such as O1 counts that element's sites, in the structure's order.", "The formation energy is relative to bcc Cs, bcc Ba, Pu's fitted energy and O₂'s fitted energy.", "Our list of phases has no other structure of this formula, so none was compared.", "The moments on plutonium are the spins alone, without the orbital moment, which opposes the spin and is usually as large or larger. The real moments on plutonium, and their order, may be quite different, or they may vanish.", "Plutonium has no stable isotope, so this crystal is radioactive.", "Its gap is called direct or indirect in the zone of the magnetic cell, which is twice as large as the crystal's primitive cell and folds its bands.", "The formation energy isn't corrected for spin–orbit coupling.", "In our tests on NpO₂ and PuO₂, the gap in r²SCAN+U was 0.9 to 1.4 eV too narrow (against the measured gaps in McCleskey et al., J. Appl. Phys. 113, 013515, 2013).", "With spin–orbit coupling a gap in r²SCAN+U is usually too narrow, so it needn't be nearer the real one than the gap without.", "r²SCAN+U can choose the wrong magnetic order, or give one to a crystal that really has none."], "caution": "Some of these results are doubtful; see the notes after them.", "structure": {"cell": {"a": 4.405, "b": 6.703, "c": 12.193}, "sites": [["Cs", "2a", 0, 0, 0], ["Ba", "4j", 0.5, 0, 0.2738], ["Pu", "2c", 0.5, 0.5, 0], ["O", "2d", 0.5, 0, 0.5], ["O", "8l", 0, 0.2112, 0.3694]], "relaxed_in": "r²SCAN+U (U = 1 eV on Pu)", "before_relaxation": {"source": "a calculated one from the Alexandria database", "space_group": "Immm", "cell": {"a": 4.42, "b": 6.777, "c": 12.325}, "sites": [["Cs", "2a", 0, 0, 0], ["Ba", "4j", 0.5, 0, 0.2754], ["Pu", "2c", 0.5, 0.5, 0], ["O", "2d", 0.5, 0, 0.5], ["O", "8l", 0, 0.2099, 0.3703]]}}, "values": {"formation_energy_eV_per_atom": -2.883, "energy_above_hull_meV_per_atom": 0, "band_gap_eV": 2.0, "gap_is_direct": false, "least_direct_gap_eV": 2.04, "density_g_per_cm3": 6.75, "volume_Å3_per_atom": 20.0, "magnetic_order": "antiferromagnetic", "kind_of_order_is_decided_in_this_method": true, "net_moment_μB_per_formula_unit": 0.0, "band_gap_with_spin_orbit_eV": 1.87, "dimensions_of_bonding": 3, "is_polar": false, "nearest_neighbours_Å": {"Pu–O": 2.13, "Ba–O": 2.61, "Cs–O": 3.34}, "neighbours": {"Cs": "10 O (8 at 3.34 and 2 at 3.35 Å)", "Ba": "7 O (2 at 2.61, 1 at 2.76 and 4 at 2.87 Å)", "Pu": "6 O (4 at 2.13 and 2 at 2.20 Å) [PuO₆ octahedron, angles 83 to 97°]", "O1": "2 Pu at 2.20 Å (180° apart), 2 Ba at 2.76 Å and 2 Cs at 3.35 Å", "O2": "1 Pu at 2.13 Å, 3 Ba (1 at 2.61 and 2 at 2.87 Å) and 2 Cs at 3.34 Å"}, "shortest_distances_of_other_pairs_Å": {"Ba–Pu": 3.53, "Cs–Ba": 4.0}, "lowest_mixture_of_other_formulas": [{"formula": "Cs3Ba2PuO6", "space_group": "C2/m", "share_of_atoms": 0.444, "formation_energy_eV_per_atom": -2.505, "structure_is_from": "Alexandria"}, {"formula": "Ba3PuO6", "space_group": "P2_1/c", "share_of_atoms": 0.37, "formation_energy_eV_per_atom": -3.025, "structure_is_by_analogy": true}, {"formula": "BaPuO3", "space_group": "Pnma", "share_of_atoms": 0.185, "formation_energy_eV_per_atom": -3.381, "structure_is_from": "the Materials Project"}], "energy_above_that_mixture_meV_per_atom": -24}, "notes_on_the_results": {"notes": ["Through its 7 O, Ba shares faces with 2 Pu, edges with 6 Ba, and corners with 1 Ba and 2 Pu. Through its 6 O, Pu shares faces with 4 Ba, and corners with 4 Ba and 2 Pu (Pu–O–Pu 180°). That count leaves out Cs.", "The relaxed crystal is itself among the listed phases, one from Alexandria.", "An order of the f orbitals strains the crystal by up to 0.2% and shifts atoms by up to 0.02 Å, which is averaged out in the structure that is given.", "Occupations of the f shells' natural orbitals, out of 1 for each spin, with U = 1 eV on Pu: Pu, majority 0.99 × 3, 0.37, 0.35, 0.24, 0.02 and minority 0.24, 0.21, 0.16, 0.08, 0.07 × 2, 0.00. These 5f orbitals are found without spin–orbit coupling, which would mix them, so the real states are combinations of them.", "The electrons with a U may settle in several states, and this is the lowest that a search found in this cell. The orbitals with a U have less symmetry than the starting structure, and the atoms were free to follow."]}, "run_times": {"relaxation_and_ground_state": ["The learned potential PET-OMat, first guess at the structure, which DFT may not use (9 atoms): 9 s on 4 vCPUs (AMD EPYC).", "r²SCAN+U single point, 15 runs: from 10 s (9 atoms, 36 k-points, light settings) to 77 s (18 atoms, 18 k-points, spin-polarised, light settings) on 4 vCPUs (Intel Xeon), summing to 10 min.", "r²SCAN+U single point, 2 runs (spin-polarised): 18 s (9 atoms, 48 k-points) and 23 s (18 atoms, 24 k-points, light settings) on 16 vCPUs (Intel Xeon).", "r²SCAN+U search for the lowest filling of the orbitals, 3 runs (spin-polarised, light settings): from 60 s (18 atoms, 8 k-points) to 2.2 min (9 atoms, 16 k-points) on 4 vCPUs (Intel Xeon), summing to 4.8 min.", "r²SCAN+U relaxation (9 atoms, 48 k-points, spin-polarised, 10 steps): 5.0 min on 4 vCPUs (Intel Xeon).", "r²SCAN+U relaxation, 5 runs (spin-polarised): from 32 s (9 atoms, 48 k-points, 2 steps) to 7.0 min (18 atoms, 144 k-points, 3 steps) on 16 vCPUs (Intel Xeon), summing to 11 min.", "r²SCAN+U single point with band energies, 3 runs (18 atoms, spin-polarised): from 33 s (18 k-points, bands at 12 k-points) to 2.0 min (144 k-points, bands at 104 k-points) on 16 vCPUs (Intel Xeon), summing to 4.3 min.", "r²SCAN+U+SOC single point with band energies, 2 runs (18 atoms, 18 k-points): 4.7 min (bands at 12 k-points) and 29 min (with a search for the band edges over many further k-points) on 16 vCPUs (Intel Xeon).", "Together these used 15 vCPU-hours."]}}